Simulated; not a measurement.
{"material": "amorphous SiO₂/largely crystalline HfO₂ with an oxide layer of Te, at 10.9×10¹⁴ cations/cm²", "family": "thinner and thicker dipole layers between amorphous silica and largely crystalline hafnia", "design": {"dopant": "Te", "codopant": null, "share": 50, "cations": 12}, "added_cations_1e14_per_cm2": {"Te": 10.88}, "method": "Learned potentials made this structure. NEP89 quenched the two films, and PET-MAD relaxed them, and then, with every mass set to 25 u, melted the middle of the stack at 5000 K, held it at 3200 K for 4.5 ps, cooled it to 1400 K in 9 ps and then to 100 K, and relaxed it. r²SCAN at 500 eV (PAW, Γ point, dipole correction) then relaxed it for up to 12 steps, towards 0.12 eV/Å. Atoms tagged 0 stayed where the potentials put them, and those tagged 2 moved as one body. The undoped stacks' and crystalline oxides' values were calculated beforehand in the DFT code, with the same PAW files. A threshold shift is the vacuum step of a blank, which is the same stack with a layer of HfO₂, less this stack's. The blank's layer has as many cations as this one. What HSE06 adds to the blank is taken from a blank with eight. No cell was tested for whether bonds still join the silica to the hafnia.", "check_against_measurements": "At this dose the method failed its check. With La, Al and Y, mean shifts from the blank were 0.37 V off, where predicting no shift gives 0.29, though the three came out in the measured order. From the stack with no layer, which wasn't the check's zero, they were 0.20 V off. The measured values were interpolated or scaled from other doses, and the other elements and quantities are unchecked at this one. No measured shift was compared for Te.", "limits": "There is no silicon channel, gate metal or fixed charge, and the layer was put at the interface by hand. The potentials have no explicit long-range electrostatics. PET-MAD's energies favour large dipoles more than r²SCAN's do, so it probably exaggerates differences between layers. The slab's free faces can set its gap. The melt's height is fixed by an assumed volume for each oxide, which the added thickness mostly repeats.", "note": "This is one small glass. Its step scatters from glass to glass by 0.6 to 1.2 V, depending on the layer, so only the mean of many is a prediction. A state's shares are as the DFT code divides it among the atoms, and another division would give other shares.", "zero_of_the_shifts": "The blank only adds HfO₂ to HfO₂, which should shift nothing, yet its vacuum step lies 0.41 ± 0.05 V from that of the stack with no layer, for an unknown cause. So the zero of these shifts is unsure by about that much, and those from the blank were mostly more negative than the measured ones.", "threshold_shift_of_all_cells_V": {"mean": -0.941, "standard_error": 0.08, "cells": 128, "mean_from_the_stack_with_no_layer": -0.531}, "r2SCAN": {"vacuum_step_hafnia_less_silica_eV": -1.433, "slab_gap_eV": 2.758, "highest_filled_state_shares": {"Si": 0.0, "O": 0.75, "Hf": 0.04, "Te": 0.21}, "lowest_empty_state_shares": {"Si": 0.02, "O": 0.43, "Hf": 0.0, "Te": 0.54}, "threshold_shift_V": -1.149, "largest_force_left_eV_per_angstrom": 0.076, "dopants": {"Te": {"effective_coordination_number": 3.4, "oxygen_bond_angstrom": 1.934, "share_of_its_oxygens_on_Si": 0.34, "share_of_its_oxygens_on_Hf": 0.5}}, "Si_O_Si_bridges": 40, "oxygens_on_one_Si": 17, "O_O_bonds": 0}, "structure_from_the_learned_potentials": {"cell_angstrom": [10.5, 10.5, 32.0], "elements": "Si O O O O O Si O O O O O Si Si O Si O O O Si O O O Si O Si Si Si O O Si Si O Si Si Si O O O Si Si O Si O O Si O O O O O Si O Si O O O O Si O Si O Si O O O O O O O O O O O O O O O Hf Hf O O O O O Hf Hf Hf Hf O O O O O O O Hf O Hf Hf O Hf O Hf Hf O O O O O Hf O O O O O O Hf O O O Hf O O Hf Hf O Hf O O Hf O Hf Hf O Hf O O O O O O Hf Hf O O O O O Te O Te Te Te O O O O O O O O O O O Te O Te O O O O O O Te Te Te Te Te Te", "tags": "110111110011111110000100100001110110001000001000001010101010001011100111111222121221212111212211212222212221112112122112121111122212212211122211111111111111111111111111111111111111", "positions_angstrom": [[9.67, 0.856, 11.678], [0.289, 8.906, 15.25], [5.498, 1.942, 7.87], [5.85, 0.621, 10.366], [7.932, 4.518, 11.816], [9.009, 9.834, 11.636], [2.309, 6.438, 9.505], [1.043, 5.521, 22.808], [8.62, 5.064, 6.771], [3.021, 6.167, 8.077], [5.364, 1.842, 12.428], [3.838, 4.486, 11.656], [5.639, 9.563, 10.69], [8.555, 3.423, 12.849], [5.989, 5.959, 10.914], [6.08, 1.304, 17.958], [8.35, 7.163, 11.59], [2.45, 4.68, 5.868], [6.457, 4.384, 8.099], [3.416, 8.642, 6.332], [3.221, 0.674, 7.51], [8.155, 5.789, 9.395], [1.993, 8.897, 7.127], [6.089, 3.212, 7.048], [0.394, 0.767, 12.711], [8.752, 9.887, 7.393], [2.376, 6.126, 6.562], [6.188, 8.374, 7.882], [5.011, 3.895, 6.045], [3.699, 1.823, 9.984], [4.495, 5.989, 11.502], [4.396, 1.053, 11.253], [9.232, 0.253, 6.093], [7.614, 5.838, 10.924], [0.573, 4.213, 14.406], [0.744, 7.982, 7.654], [3.233, 3.182, 7.863], [9.786, 8.64, 7.565], [1.153, 7.566, 9.205], [7.53, 5.58, 7.886], [8.826, 3.444, 6.672], [0.48, 1.343, 7.71], [0.002, 1.269, 6.151], [3.533, 9.895, 5.301], [1.639, 5.048, 9.996], [3.462, 3.5, 6.264], [7.404, 2.807, 6.2], [4.726, 8.61, 7.265], [8.807, 0.345, 8.712], [3.287, 2.171, 5.357], [6.495, 8.98, 11.929], [3.953, 1.818, 8.412], [8.588, 1.951, 12.159], [2.821, 0.724, 5.904], [4.252, 6.058, 15.686], [9.991, 2.781, 5.744], [6.597, 7.243, 17.168], [9.069, 2.975, 8.214], [8.035, 8.643, 12.185], [6.768, 6.92, 7.464], [9.789, 1.638, 8.771], [0.836, 6.633, 6.724], [4.248, 7.122, 14.465], [7.237, 9.408, 7.219], [4.126, 9.863, 11.334], [10.281, 1.542, 10.31], [2.045, 3.932, 13.807], [3.229, 7.18, 5.65], [1.272, 0.677, 5.39], [10.076, 4.019, 13.106], [7.856, 3.189, 14.281], [6.004, 8.563, 9.475], [8.963, 5.308, 23.012], [9.309, 0.802, 15.944], [3.543, 0.008, 21.118], [10.075, 5.358, 26.65], [2.018, 5.364, 26.689], [7.586, 3.616, 24.881], [2.326, 1.684, 21.31], [0.87, 0.109, 26.27], [8.976, 2.021, 22.968], [10.112, 3.608, 24.692], [2.019, 8.858, 26.689], [3.654, 7.292, 21.148], [4.819, 5.37, 26.631], [10.212, 0.131, 22.586], [3.45, 8.863, 25.154], [10.41, 3.634, 22.622], [8.635, 2.854, 16.176], [3.684, 8.872, 23.077], [4.821, 1.869, 26.632], [1.526, 3.609, 21.422], [10.112, 7.11, 24.693], [4.86, 7.115, 24.672], [0.929, 1.776, 22.844], [6.316, 1.566, 22.16], [8.703, 5.366, 25.177], [0.01, 3.44, 15.655], [8.702, 1.866, 25.176], [0.87, 7.111, 26.271], [7.588, 7.118, 24.881], [6.11, 0.118, 26.264], [4.819, 8.867, 26.628], [2.3, 8.882, 21.524], [0.871, 3.61, 26.271], [2.332, 0.11, 24.871], [4.859, 3.613, 24.676], [3.834, 1.858, 22.97], [6.253, 8.836, 22.875], [3.678, 5.244, 22.86], [6.112, 3.617, 26.264], [2.936, 3.814, 16.709], [6.167, 5.359, 22.763], [7.259, 5.368, 26.694], [2.076, 1.88, 19.347], [2.334, 3.613, 24.874], [10.075, 8.866, 26.648], [7.677, 8.773, 21.345], [6.688, 0.237, 14.319], [2.021, 1.859, 26.689], [8.617, 0.093, 21.215], [6.112, 7.118, 26.261], [9.547, 4.336, 20.704], [1.133, 7.237, 20.956], [5.093, 7.12, 22.557], [7.65, 5.497, 21.293], [6.379, 7.091, 20.948], [3.451, 1.862, 25.157], [7.262, 1.869, 26.699], [7.584, 0.119, 24.882], [5.116, 3.529, 22.406], [7.259, 8.869, 26.695], [3.45, 5.365, 25.156], [5.022, 10.476, 22.474], [2.331, 7.113, 24.87], [8.702, 8.868, 25.175], [8.951, 8.857, 23.05], [0.947, 8.858, 22.983], [4.661, 2.02, 18.059], [4.858, 0.116, 24.676], [10.079, 1.86, 26.645], [10.11, 0.106, 24.69], [10.285, 7.172, 22.594], [3.282, 3.227, 18.758], [4.602, 6.56, 13.016], [8.123, 8.461, 13.838], [1.553, 0.988, 15.001], [3.969, 0.351, 14.436], [1.407, 4.571, 18.778], [2.357, 5.512, 21.312], [3.99, 3.313, 20.73], [5.906, 8.697, 18.925], [2.166, 0.161, 13.332], [9.977, 4.71, 18.818], [3.518, 6.864, 10.536], [5.326, 8.325, 14.767], [7.594, 5.381, 19.158], [9.4, 3.047, 18.169], [3.91, 5.452, 18.538], [6.883, 1.393, 19.346], [6.902, 1.969, 16.745], [7.734, 8.725, 19.189], [2.92, 1.463, 12.209], [6.708, 3.681, 21.07], [8.065, 4.836, 16.505], [6.999, 9.089, 15.264], [1.03, 10.475, 21.045], [7.803, 1.956, 20.932], [5.89, 10.178, 17.589], [8.923, 7.156, 21.131], [2.703, 7.726, 14.414], [5.902, 9.75, 20.605], [1.538, 6.066, 12.311], [0.526, 5.86, 14.873], [0.46, 10.485, 16.249], [5.326, 1.634, 14.299], [1.943, 4.154, 11.745], [6.595, 5.389, 17.544], [2.795, 5.635, 17.033], [0.968, 7.283, 13.688]]}, "structure_after_r2SCAN": {"cell_angstrom": [10.5, 10.5, 32.0], "elements": "Si O O O O O Si O O O O O Si Si O Si O O O Si O O O Si O Si Si Si O O Si Si O Si Si Si O O O Si Si O Si O O Si O O O O O Si O Si O O O O Si O Si O Si O O O O O O O O O O O O O O O Hf Hf O O O O O Hf Hf Hf Hf O O O O O O O Hf O Hf Hf O Hf O Hf Hf O O O O O Hf O O O O O O Hf O O O Hf O O Hf Hf O Hf O O Hf O Hf Hf O Hf O O O O O O Hf Hf O O O O O Te O Te Te Te O O O O O O O O O O O Te O Te O O O O O O Te Te Te Te Te Te", "tags": "110111110011111110000100100001110110001000001000001010101010001011100111111222121221212111212211212222212221112112122112121111122212212211122211111111111111111111111111111111111111", "positions_angstrom": [[9.777, 0.881, 11.684], [0.442, 8.994, 15.342], [5.498, 1.942, 7.87], [5.934, 0.676, 10.367], [7.981, 4.552, 11.801], [9.09, 9.871, 11.652], [2.338, 6.486, 9.508], [1.049, 5.467, 22.753], [8.62, 5.064, 6.771], [3.021, 6.167, 8.077], [5.473, 1.882, 12.438], [3.876, 4.597, 11.697], [5.71, 9.62, 10.69], [8.627, 3.483, 12.844], [6.045, 6.011, 10.906], [6.111, 1.293, 17.897], [8.409, 7.199, 11.565], [2.45, 4.68, 5.868], [6.457, 4.384, 8.099], [3.416, 8.642, 6.332], [3.221, 0.674, 7.51], [8.186, 5.8, 9.378], [1.993, 8.897, 7.127], [6.089, 3.212, 7.048], [0.524, 0.759, 12.685], [8.752, 9.887, 7.393], [2.376, 6.126, 6.562], [6.188, 8.374, 7.882], [5.011, 3.895, 6.045], [3.744, 1.83, 9.989], [4.55, 6.081, 11.485], [4.489, 1.115, 11.264], [9.232, 0.253, 6.093], [7.667, 5.875, 10.913], [0.589, 4.387, 14.442], [0.744, 7.982, 7.654], [3.233, 3.182, 7.863], [9.786, 8.64, 7.565], [1.165, 7.591, 9.204], [7.53, 5.58, 7.886], [8.826, 3.444, 6.672], [0.48, 1.343, 7.71], [0.002, 1.269, 6.151], [3.533, 9.895, 5.301], [1.676, 5.118, 10.055], [3.462, 3.5, 6.264], [7.404, 2.807, 6.2], [4.726, 8.61, 7.265], [8.807, 0.345, 8.712], [3.287, 2.171, 5.357], [6.578, 9.032, 11.916], [3.953, 1.818, 8.412], [8.736, 2.007, 12.183], [2.821, 0.724, 5.904], [4.368, 6.066, 15.609], [9.991, 2.781, 5.744], [6.67, 7.233, 17.107], [9.069, 2.975, 8.214], [8.111, 8.678, 12.176], [6.768, 6.92, 7.464], [9.789, 1.638, 8.771], [0.836, 6.633, 6.724], [4.338, 7.2, 14.449], [7.237, 9.408, 7.219], [4.214, 9.928, 11.363], [10.331, 1.54, 10.287], [2.082, 4.162, 13.87], [3.229, 7.18, 5.65], [1.272, 0.677, 5.39], [10.113, 4.142, 13.137], [7.9, 3.218, 14.258], [6.02, 8.602, 9.474], [8.959, 5.257, 22.94], [9.454, 0.87, 15.908], [3.527, -0.054, 21.044], [10.06, 5.3, 26.581], [2.003, 5.306, 26.62], [7.571, 3.558, 24.812], [2.316, 1.621, 21.232], [0.855, 0.051, 26.201], [8.958, 1.983, 22.884], [10.097, 3.55, 24.623], [2.004, 8.8, 26.62], [3.64, 7.246, 21.093], [4.804, 5.312, 26.562], [10.207, 0.071, 22.518], [3.435, 8.805, 25.086], [10.412, 3.578, 22.558], [8.707, 2.872, 16.154], [3.669, 8.827, 23.009], [4.806, 1.812, 26.564], [1.544, 3.552, 21.372], [10.097, 7.052, 24.624], [4.846, 7.057, 24.603], [0.918, 1.707, 22.774], [6.324, 1.502, 22.097], [8.688, 5.308, 25.108], [0.061, 3.579, 15.683], [8.687, 1.808, 25.108], [0.855, 7.053, 26.202], [7.573, 7.06, 24.812], [6.096, 0.06, 26.195], [4.804, 8.809, 26.56], [2.281, 8.829, 21.466], [0.856, 3.552, 26.202], [2.317, 0.052, 24.802], [4.844, 3.555, 24.607], [3.825, 1.803, 22.886], [6.244, 8.791, 22.811], [3.666, 5.184, 22.77], [6.097, 3.559, 26.195], [3.033, 3.794, 16.624], [6.154, 5.306, 22.699], [7.244, 5.31, 26.625], [2.112, 1.807, 19.254], [2.319, 3.555, 24.805], [10.06, 8.808, 26.58], [7.667, 8.715, 21.288], [6.78, 0.27, 14.325], [2.006, 1.801, 26.62], [8.602, 0.036, 21.159], [6.097, 7.06, 26.192], [9.574, 4.306, 20.638], [1.117, 7.177, 20.919], [5.086, 7.073, 22.492], [7.638, 5.445, 21.228], [6.375, 7.039, 20.894], [3.436, 1.805, 25.088], [7.247, 1.811, 26.63], [7.569, 0.061, 24.814], [5.117, 3.464, 22.332], [7.244, 8.811, 26.626], [3.435, 5.307, 25.088], [5.002, 10.425, 22.408], [2.316, 7.055, 24.801], [8.687, 8.811, 25.106], [8.94, 8.792, 22.98], [0.934, 8.816, 22.926], [4.691, 2.006, 17.943], [4.844, 0.058, 24.607], [10.064, 1.802, 26.576], [10.095, 0.048, 24.621], [10.267, 7.112, 22.535], [3.302, 3.177, 18.687], [4.673, 6.712, 12.97], [8.197, 8.486, 13.826], [1.65, 1.076, 14.982], [4.082, 0.445, 14.462], [1.421, 4.483, 18.694], [2.353, 5.468, 21.258], [4.013, 3.248, 20.638], [5.91, 8.697, 18.853], [2.293, 0.234, 13.35], [10.03, 4.683, 18.77], [3.57, 6.934, 10.502], [5.412, 8.394, 14.772], [7.588, 5.366, 19.1], [9.429, 3.034, 18.135], [3.969, 5.435, 18.445], [6.842, 1.34, 19.319], [6.98, 1.968, 16.721], [7.723, 8.72, 19.134], [3.032, 1.55, 12.256], [6.726, 3.617, 21.019], [8.125, 4.848, 16.472], [7.092, 9.126, 15.257], [1.01, 10.421, 20.966], [7.814, 1.897, 20.871], [5.924, 10.171, 17.516], [8.916, 7.104, 21.062], [2.791, 7.784, 14.474], [5.874, 9.694, 20.534], [1.586, 6.218, 12.333], [0.5, 6.036, 14.88], [0.6, 10.599, 16.269], [5.452, 1.696, 14.303], [1.989, 4.288, 11.81], [6.64, 5.39, 17.475], [2.911, 5.605, 16.923], [1.052, 7.43, 13.725]]}, "run_times": ["melt and quench of 2 cells with the learned potential PET-MAD, 64 runs (180 atoms): 2,871 to 10,060 s each on 4 vCPUs (AMD EPYC, Intel Xeon).", "r²SCAN relaxation, 128 runs (180 atoms): 181 to 1,734 s each on 16 vCPUs (AMD EPYC, Intel Xeon).", "HSE06 single point, 4 runs (180 atoms): 1,315 to 2,470 s each on 16 vCPUs (Intel Xeon)."]}